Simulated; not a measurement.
{"material": "CoSn₂ on 3C-SiC(110)", "family": "contacts to silicon carbide", "design": {"semiconductor": "3C-SiC", "face": "(110)", "contact": "CoSn2"}, "name": "CoSn₂ on 3C-SiC(110)", "semiconductor": "3C-SiC", "semiconductor_face": "(110)", "contact": "CoSn2", "contact_structure": "relaxed from COD 1524261", "contact_space_group": "I4/mcm", "spin": "none, so any magnetic order is left out", "terminating_element": null, "segregated_element": null, "method": "Periodic cells of alternating semiconductor and contact, each with two interfaces and its own orientation of the contact, which takes the strain. The learned potential PET-MAD chose each cell's endings and arrangement. Our DFT code then relaxed all but the semiconductor's middle in r²SCAN (PAW, 480 eV). A barrier joins r²SCAN's Fermi level to the bulk's HSE06 band edges through the electrostatic potential in that middle, with spin–orbit coupling in the valence edge. It and the interface energy are means of the cell's two interfaces. The interface energy is against the bulk semiconductor and the strained contact, whose strain energy is the learned potential's, at the chemical potentials given, which are in the middle of any range that is left free, and against the pure element for any added atoms. That with no reservoir has each cell at the potentials that favour it least, of those that the two crystals allow. A relaxation has settled once its forces are under 0.12 eV/Å and the next step promises under 0.03 eV, or once they are under 0.35 eV/Å and two steps have gained under 0.03 eV.", "check_against_measurements": {"summary": "This method failed its comparison with measurements on such contacts. Against 8 published barriers of cleanly laid or reacted contacts on bare 6H-SiC, it was 0.39 eV off (root mean square), and 0.18 eV too high on average. Seven more, on oxygen-covered 3C-SiC, were 0.71 eV too low. Over all 15, the difference between two contacts was 0.51 eV off, which is worse than the 0.41 eV of predicting none, and had the right sign in only 12 of 23 pairs that differ by 0.2 eV or more. Most compounds, and interface energies, are unchecked. The calculated gaps are 0.11 to 0.14 eV under the measured ones in Hara's thesis (Kyoto University). So these values are this method's, and aren't known to be a real contact's.", "properties": {}}, "notes": ["every interface is clean and at 0 K; the search lets the outer 3 to 4 Å of each crystal mix, which for a reactive metal can take up most or all of the contact, as that may be only 11 Å thick", "the search is short and can miss the lowest arrangement, and the barriers have no image lowering or band bending", "the k-mesh is shifted to leave out the zone's centre, so states at a band's very edge aren't sampled; a negative barrier means that the Fermi level lies in the band, and its size is rough", "VASP supplied the band edges' small steps from the k-mesh to the true extrema, and the spin–orbit shift"], "electron_barrier_eV": 0.62, "hole_barrier_eV": 1.6, "hse06_band_gap_eV": 2.22, "interface_energy_J_per_m2": 2.01, "interface_energy_with_no_reservoir_J_per_m2": 2.04, "values_are": "means over the cells", "cells_without_a_result": 0, "barrier_standard_error_eV": 0.19, "barrier_standard_error_is": "from the 0.27 eV by which such a contact's cells usually scatter", "chemical_potentials_against_the_elements_eV": {"Si": -0.36, "C": -0.36, "Co": 0.03, "Sn": 0.03}, "cells": [{"contact_face": "(101)", "contact_strains_percent": [4.6, -2.4], "area_angstrom2": 26.8, "formula": "C24Co8Si24Sn16", "electron_barrier_eV": 0.58, "hole_barrier_eV": 1.64, "interface_energy_J_per_m2": 1.83, "rough_electron_barriers_at_the_semiconductors_upper_and_lower_faces_from_the_field_in_its_middle_eV": [0.7, 0.46], "k_mesh": [6, 6, 1], "largest_force_eV_per_angstrom": 0.037, "relaxation_settled": true, "thickest_mixed_layer_angstrom": 0.0, "contact_atoms": 24, "contact_atoms_over_3.6_angstrom_from_the_semiconductors": 18, "structure_from_the_learned_potential": {"lattice_angstrom": [[3.079, 4.354, 0.0], [-3.079, 4.354, 0.0], [0.16, -2.778, 35.026]], "species": ["Sn", "Co", "Sn", "Sn", "Co", "Sn", "Si", "C", "C", "Si", "Si", "C", "C", "Si", "Si", "C", "Si", "C", "Si", "C", "Si", "C", "Si", "C", "Si", "C", "Si", "C", "Si", "C", "Si", "C", "Si", "C", "Si", "C", "Si", "C", "Si", "C", "Si", "C", "Si", "C", "Si", "C", "C", "Si", "Si", "C", "C", "Si", "C", "Si", "Sn", "Sn", "Co", "Sn", "Co", "Sn", "Sn", "Co", "Sn", "Sn", "Co", "Sn", "Sn", "Co", "Sn", "Sn", "Co", "Sn"], "cartesian_positions_angstrom": [[1.11, 3.388, -12.756], [0.112, 0.845, -12.393], [1.085, 6.951, -12.048], [-0.959, 5.221, -10.699], [0.09, 2.753, -10.366], [2.17, 4.537, -10.109], [-1.53, 2.261, -8.44], [-0.025, 7.619, -8.448], [0.016, 3.23, -8.423], [1.533, 2.198, -8.383], [0.01, 4.359, -6.963], [1.535, 5.449, -6.937], [-1.537, 5.408, -6.918], [-0.007, -0.001, -6.923], [-1.54, 6.529, -5.382], [-0.004, 7.619, -5.385], [-1.538, 2.183, -5.387], [0.004, 3.268, -5.403], [-3.079, 4.354, -3.848], [-1.539, 5.442, -3.848], [0.0, 4.354, -3.848], [1.539, 5.442, -3.848], [-1.539, 6.531, -2.309], [0.0, 7.619, -2.309], [-1.539, 2.177, -2.309], [0.0, 3.265, -2.309], [-3.079, 4.354, -0.77], [-1.539, 5.442, -0.77], [0.0, 4.354, -0.77], [1.539, 5.442, -0.77], [-1.539, 6.531, 0.77], [0.0, 7.619, 0.77], [-1.539, 2.177, 0.77], [0.0, 3.265, 0.77], [-3.079, 4.354, 2.309], [-1.539, 5.442, 2.309], [0.0, 4.354, 2.309], [1.539, 5.442, 2.309], [-1.539, 6.531, 3.848], [0.0, 7.619, 3.848], [-1.539, 2.177, 3.848], [0.0, 3.265, 3.848], [-3.075, 4.355, 5.382], [-1.543, 5.448, 5.393], [-0.006, 4.356, 5.397], [1.54, 5.436, 5.386], [0.004, 7.603, 6.909], [-1.532, 2.163, 6.929], [1.53, 2.194, 6.945], [-0.007, 3.266, 6.953], [-1.541, 5.449, 8.43], [-3.036, 4.355, 8.419], [1.573, 5.402, 8.462], [-0.004, 4.391, 8.479], [-1.821, 2.569, 10.118], [-1.725, 6.132, 10.602], [0.205, 4.126, 10.761], [2.368, 4.389, 12.14], [0.264, 6.121, 12.458], [-0.81, 3.501, 12.958], [1.304, 1.857, 14.189], [0.254, 7.972, 14.55], [1.29, 5.375, 14.865], [-0.779, 3.721, 16.224], [0.241, 1.131, 16.566], [-0.778, 7.248, 16.908], [1.279, 5.592, 18.244], [0.264, 3.008, 18.591], [-1.802, 4.776, 18.925], [-0.782, 7.472, 20.272], [0.236, 4.886, 20.61], [-0.782, 2.292, 20.952]]}, "structure_relaxed_in_r2scan": {"lattice_angstrom": [[3.079, 4.354, 0.0], [-3.079, 4.354, 0.0], [0.162, -2.742, 35.113]], "species": ["Sn", "Co", "Sn", "Sn", "Co", "Sn", "Si", "C", "C", "Si", "Si", "C", "C", "Si", "Si", "C", "Si", "C", "Si", "C", "Si", "C", "Si", "C", "Si", "C", "Si", "C", "Si", "C", "Si", "C", "Si", "C", "Si", "C", "Si", "C", "Si", "C", "Si", "C", "Si", "C", "Si", "C", "C", "Si", "Si", "C", "C", "Si", "C", "Si", "Sn", "Sn", "Co", "Sn", "Co", "Sn", "Sn", "Co", "Sn", "Sn", "Co", "Sn", "Sn", "Co", "Sn", "Sn", "Co", "Sn"], "cartesian_positions_angstrom": [[1.122, 3.365, -12.802], [0.085, 0.807, -12.437], [1.087, 6.926, -12.071], [-0.992, 5.225, -10.74], [0.102, 2.788, -10.342], [2.146, 4.524, -10.116], [-1.536, 2.257, -8.451], [-0.023, 7.622, -8.443], [0.019, 3.223, -8.397], [1.543, 2.193, -8.388], [0.008, 4.361, -6.95], [1.534, 5.449, -6.929], [-1.539, 5.411, -6.909], [-0.006, 0.002, -6.919], [-1.542, 6.532, -5.382], [-0.004, 7.619, -5.383], [-1.537, 2.185, -5.388], [0.004, 3.269, -5.394], [-3.079, 4.354, -3.848], [-1.539, 5.442, -3.848], [0.0, 4.354, -3.848], [1.539, 5.442, -3.848], [-1.539, 6.531, -2.309], [0.0, 7.619, -2.309], [-1.539, 2.177, -2.309], [0.0, 3.265, -2.309], [-3.079, 4.354, -0.77], [-1.539, 5.442, -0.77], [0.0, 4.354, -0.77], [1.539, 5.442, -0.77], [-1.539, 6.531, 0.77], [0.0, 7.619, 0.77], [-1.539, 2.177, 0.77], [0.0, 3.265, 0.77], [-3.079, 4.354, 2.309], [-1.539, 5.442, 2.309], [0.0, 4.354, 2.309], [1.539, 5.442, 2.309], [-1.539, 6.531, 3.848], [0.0, 7.619, 3.848], [-1.539, 2.177, 3.848], [0.0, 3.265, 3.848], [-3.073, 4.354, 5.382], [-1.542, 5.449, 5.389], [-0.007, 4.358, 5.399], [1.541, 5.434, 5.386], [0.008, 7.604, 6.9], [-1.532, 2.16, 6.926], [1.535, 2.201, 6.935], [-0.009, 3.265, 6.952], [-1.54, 5.455, 8.419], [-3.033, 4.35, 8.429], [1.566, 5.396, 8.466], [-0.012, 4.395, 8.479], [-1.811, 2.579, 10.107], [-1.712, 6.147, 10.582], [0.206, 4.124, 10.742], [2.37, 4.399, 12.092], [0.271, 6.109, 12.428], [-0.831, 3.514, 12.916], [1.315, 1.851, 14.166], [0.228, 7.978, 14.522], [1.299, 5.38, 14.845], [-0.801, 3.706, 16.218], [0.246, 1.122, 16.569], [-0.792, 7.245, 16.906], [1.279, 5.583, 18.252], [0.242, 2.999, 18.597], [-1.801, 4.779, 18.946], [-0.792, 7.471, 20.301], [0.249, 4.878, 20.623], [-0.796, 2.29, 20.993]]}}, {"contact_face": "(301)", "contact_strains_percent": [-0.3, -2.4], "area_angstrom2": 53.6, "formula": "C51Co14Si52Sn23", "electron_barrier_eV": 0.66, "hole_barrier_eV": 1.56, "interface_energy_J_per_m2": 2.19, "rough_electron_barriers_at_the_semiconductors_upper_and_lower_faces_from_the_field_in_its_middle_eV": [0.56, 0.75], "k_mesh": [6, 4, 1], "largest_force_eV_per_angstrom": 0.09, "relaxation_settled": true, "thickest_mixed_layer_angstrom": 0.0, "contact_atoms": 37, "contact_atoms_over_3.6_angstrom_from_the_semiconductors": 21, "structure_from_the_learned_potential": {"lattice_angstrom": [[-6.157, 0.0, 0.0], [-3.079, -8.707, 0.0], [1.342, 0.077, 32.799]], "species": ["Sn", "Sn", "Co", "Sn", "Sn", "Sn", "Sn", "Co", "Co", "Sn", "Co", "C", "Si", "C", "Si", "C", "C", "Si", "Si", "Si", "C", "Si", "Si", "C", "Si", "C", "C", "C", "C", "C", "C", "Si", "Si", "Si", "Si", "Si", "C", "Si", "C", "Si", "C", "Si", "C", "Si", "C", "Si", "C", "Si", "C", "Si", "C", "Si", "C", "Si", "C", "Si", "C", "Si", "C", "Si", "C", "Si", "C", "Si", "C", "Si", "C", "Si", "C", "Si", "C", "Si", "C", "Si", "C", "Si", "C", "Si", "C", "Si", "C", "Si", "C", "Si", "C", "Si", "C", "Si", "C", "Si", "C", "Si", "C", "Si", "C", "Si", "C", "Si", "C", "C", "Si", "Si", "C", "Si", "Si", "C", "C", "Si", "C", "Si", "C", "C", "Si", "Si", "Co", "Co", "Sn", "Sn", "Sn", "Co", "Sn", "Sn", "Co", "Sn", "Co", "Sn", "Sn", "Co", "Sn", "Sn", "Co", "Sn", "Sn", "Co", "Sn", "Sn", "Co", "Sn", "Sn", "Co"], "cartesian_positions_angstrom": [[-2.38, -0.825, -14.418], [-3.39, -3.977, -14.219], [-7.614, -8.058, -14.124], [-6.581, -3.696, -13.505], [-5.656, -6.608, -13.34], [-5.373, -1.089, -12.439], [-8.398, -6.698, -11.995], [-4.552, -3.452, -11.904], [-4.484, -8.551, -11.732], [-2.317, -2.185, -11.64], [-4.491, -5.88, -11.281], [-4.603, -7.477, -10.044], [-6.08, -4.355, -10.04], [-7.704, -7.645, -10.011], [-6.118, -8.578, -9.993], [-1.582, -3.425, -9.987], [-4.615, -3.242, -9.951], [-3.19, -4.428, -9.943], [-3.107, -8.623, -9.905], [-1.548, -2.232, -8.503], [-3.052, -1.075, -8.515], [-4.611, -2.142, -8.502], [-7.689, -6.534, -8.48], [-6.186, -1.106, -8.482], [-4.622, -6.506, -8.458], [-6.162, -5.449, -8.467], [-3.074, -5.482, -8.404], [-4.615, -3.246, -6.944], [-7.694, -7.635, -6.938], [-4.623, -7.624, -6.932], [-1.541, -3.262, -6.926], [-6.15, -8.711, -6.937], [-6.156, -4.344, -6.938], [-3.088, -8.71, -6.926], [-3.079, -4.347, -6.913], [-7.696, -6.533, -5.394], [-6.159, -1.089, -5.389], [-4.619, -6.53, -5.39], [-3.078, -1.09, -5.393], [-4.618, -2.176, -5.393], [-6.156, -5.439, -5.394], [-1.54, -2.177, -5.389], [-3.079, -5.443, -5.381], [-6.157, -4.354, -3.848], [-7.696, -7.619, -3.848], [-3.079, -4.354, -3.848], [-4.618, -7.619, -3.848], [-3.079, 0.0, -3.848], [-4.618, -3.265, -3.848], [0.0, 0.0, -3.848], [-1.539, -3.265, -3.848], [-4.618, -2.177, -2.309], [-6.157, -5.442, -2.309], [-1.539, -2.177, -2.309], [-3.079, -5.442, -2.309], [-4.618, -6.531, -2.309], [-3.079, -1.088, -2.309], [-7.696, -6.531, -2.309], [-6.157, -1.088, -2.309], [-3.079, 0.0, -0.77], [-4.618, -3.265, -0.77], [0.0, 0.0, -0.77], [-1.539, -3.265, -0.77], [-3.079, -4.354, -0.77], [-4.618, -7.619, -0.77], [-6.157, -4.354, -0.77], [-7.696, -7.619, -0.77], [-4.618, -6.531, 0.77], [-3.079, -1.088, 0.77], [-7.696, -6.531, 0.77], [-6.157, -1.088, 0.77], [-1.539, -2.177, 0.77], [-3.079, -5.442, 0.77], [-4.618, -2.177, 0.77], [-6.157, -5.442, 0.77], [-3.079, -4.354, 2.309], [-4.618, -7.619, 2.309], [-6.157, -4.354, 2.309], [-7.696, -7.619, 2.309], [0.0, 0.0, 2.309], [-1.539, -3.265, 2.309], [-3.079, 0.0, 2.309], [-4.618, -3.265, 2.309], [-1.539, -2.177, 3.848], [-3.079, -5.442, 3.848], [-4.618, -2.177, 3.848], [-6.157, -5.442, 3.848], [-7.696, -6.531, 3.848], [-6.157, -1.088, 3.848], [-4.618, -6.531, 3.848], [-3.079, -1.088, 3.848], [-0.016, 0.007, 5.377], [-1.534, -3.292, 5.4], [-3.078, 0.013, 5.381], [-4.613, -3.283, 5.368], [-6.146, -4.373, 5.421], [-7.706, -7.606, 5.408], [-3.078, -4.36, 5.383], [-4.62, -7.6, 5.386], [-6.186, -1.134, 6.865], [-4.653, -2.179, 6.885], [-1.578, -2.216, 6.953], [-3.096, -1.109, 6.908], [-4.583, -6.529, 6.949], [-7.692, -6.524, 6.982], [-3.071, -5.4, 6.972], [-6.142, -5.454, 7.008], [-3.106, -4.083, 8.341], [-4.512, -7.719, 8.37], [-6.108, -8.675, 8.383], [-4.707, -3.155, 8.426], [-7.659, -7.676, 8.454], [-6.061, -0.152, 8.456], [-6.016, -4.431, 8.638], [-1.603, -3.613, 9.764], [-5.832, -2.136, 9.812], [-4.412, -6.707, 10.306], [-7.771, -6.45, 10.343], [-2.093, -1.149, 10.508], [-5.931, -4.918, 10.94], [-3.889, -3.485, 11.286], [-5.014, -0.554, 11.559], [-6.044, -7.709, 11.992], [-7.287, -3.392, 12.479], [-3.038, -1.486, 12.987], [-4.078, -8.497, 13.407], [-5.06, -5.585, 13.354], [-3.173, -3.891, 14.07], [-5.183, -2.279, 14.361], [-7.285, -7.923, 14.298], [-3.2, -6.472, 15.027], [-7.268, -4.883, 15.322], [-2.095, -1.939, 15.431], [-6.22, -0.293, 15.832], [-5.224, -7.39, 16.331], [-4.175, -4.438, 16.442], [-6.274, -2.794, 16.949], [-4.24, -1.166, 17.244], [-8.322, -6.963, 17.422], [-6.217, -5.41, 17.737]]}, "structure_relaxed_in_r2scan": {"lattice_angstrom": [[-6.157, 0.0, 0.0], [-3.079, -8.707, 0.0], [1.324, 0.069, 32.855]], "species": ["Sn", "Sn", "Co", "Sn", "Sn", "Sn", "Sn", "Co", "Co", "Sn", "Co", "C", "Si", "C", "Si", "C", "C", "Si", "Si", "Si", "C", "Si", "Si", "C", "Si", "C", "C", "C", "C", "C", "C", "Si", "Si", "Si", "Si", "Si", "C", "Si", "C", "Si", "C", "Si", "C", "Si", "C", "Si", "C", "Si", "C", "Si", "C", "Si", "C", "Si", "C", "Si", "C", "Si", "C", "Si", "C", "Si", "C", "Si", "C", "Si", "C", "Si", "C", "Si", "C", "Si", "C", "Si", "C", "Si", "C", "Si", "C", "Si", "C", "Si", "C", "Si", "C", "Si", "C", "Si", "C", "Si", "C", "Si", "C", "Si", "C", "Si", "C", "Si", "C", "C", "Si", "Si", "C", "Si", "Si", "C", "C", "Si", "C", "Si", "C", "C", "Si", "Si", "Co", "Co", "Sn", "Sn", "Sn", "Co", "Sn", "Sn", "Co", "Sn", "Co", "Sn", "Sn", "Co", "Sn", "Sn", "Co", "Sn", "Sn", "Co", "Sn", "Sn", "Co", "Sn", "Sn", "Co"], "cartesian_positions_angstrom": [[-2.369, -0.85, -14.411], [-3.316, -3.995, -14.138], [-7.596, -8.061, -14.148], [-6.498, -3.718, -13.537], [-5.66, -6.64, -13.336], [-5.415, -1.079, -12.448], [-8.399, -6.732, -11.989], [-4.567, -3.472, -11.873], [-4.544, -8.583, -11.7], [-2.336, -2.213, -11.652], [-4.468, -5.892, -11.321], [-4.594, -7.465, -10.058], [-6.088, -4.351, -10.036], [-7.71, -7.636, -10.005], [-6.123, -8.559, -9.986], [-1.59, -3.42, -9.98], [-4.614, -3.249, -9.921], [-3.191, -4.444, -9.958], [-3.108, -8.615, -9.898], [-1.552, -2.226, -8.5], [-3.052, -1.061, -8.513], [-4.61, -2.131, -8.499], [-7.694, -6.534, -8.471], [-6.188, -1.103, -8.478], [-4.623, -6.513, -8.461], [-6.165, -5.453, -8.464], [-3.077, -5.483, -8.401], [-4.614, -3.244, -6.944], [-7.696, -7.634, -6.934], [-4.624, -7.621, -6.929], [-1.542, -3.26, -6.925], [-6.15, -8.71, -6.933], [-6.156, -4.341, -6.94], [-3.09, -8.709, -6.924], [-3.078, -4.348, -6.916], [-7.696, -6.533, -5.394], [-6.158, -1.089, -5.387], [-4.62, -6.529, -5.389], [-3.078, -1.09, -5.391], [-4.617, -2.177, -5.393], [-6.157, -5.437, -5.394], [-1.54, -2.176, -5.389], [-3.08, -5.442, -5.38], [-6.157, -4.354, -3.848], [-7.696, -7.619, -3.848], [-3.079, -4.354, -3.848], [-4.618, -7.619, -3.848], [-3.079, 0.0, -3.848], [-4.618, -3.265, -3.848], [0.0, 0.0, -3.848], [-1.539, -3.265, -3.848], [-4.618, -2.177, -2.309], [-6.157, -5.442, -2.309], [-1.539, -2.177, -2.309], [-3.079, -5.442, -2.309], [-4.618, -6.531, -2.309], [-3.079, -1.088, -2.309], [-7.696, -6.531, -2.309], [-6.157, -1.088, -2.309], [-3.079, 0.0, -0.77], [-4.618, -3.265, -0.77], [0.0, 0.0, -0.77], [-1.539, -3.265, -0.77], [-3.079, -4.354, -0.77], [-4.618, -7.619, -0.77], [-6.157, -4.354, -0.77], [-7.696, -7.619, -0.77], [-4.618, -6.531, 0.77], [-3.079, -1.088, 0.77], [-7.696, -6.531, 0.77], [-6.157, -1.088, 0.77], [-1.539, -2.177, 0.77], [-3.079, -5.442, 0.77], [-4.618, -2.177, 0.77], [-6.157, -5.442, 0.77], [-3.079, -4.354, 2.309], [-4.618, -7.619, 2.309], [-6.157, -4.354, 2.309], [-7.696, -7.619, 2.309], [0.0, 0.0, 2.309], [-1.539, -3.265, 2.309], [-3.079, 0.0, 2.309], [-4.618, -3.265, 2.309], [-1.539, -2.177, 3.848], [-3.079, -5.442, 3.848], [-4.618, -2.177, 3.848], [-6.157, -5.442, 3.848], [-7.696, -6.531, 3.848], [-6.157, -1.088, 3.848], [-4.618, -6.531, 3.848], [-3.079, -1.088, 3.848], [-0.014, 0.01, 5.375], [-1.535, -3.292, 5.393], [-3.077, 0.017, 5.381], [-4.61, -3.279, 5.367], [-6.143, -4.372, 5.42], [-7.703, -7.604, 5.404], [-3.079, -4.362, 5.377], [-4.618, -7.597, 5.388], [-6.179, -1.13, 6.866], [-4.644, -2.171, 6.879], [-1.576, -2.191, 6.911], [-3.093, -1.103, 6.902], [-4.581, -6.53, 6.956], [-7.685, -6.527, 6.981], [-3.066, -5.402, 6.962], [-6.139, -5.444, 7.013], [-3.098, -4.103, 8.344], [-4.512, -7.718, 8.381], [-6.106, -8.689, 8.402], [-4.697, -3.151, 8.42], [-7.659, -7.671, 8.46], [-6.061, -0.147, 8.463], [-6.022, -4.415, 8.652], [-1.631, -3.651, 9.779], [-5.82, -2.147, 9.817], [-4.43, -6.674, 10.301], [-7.778, -6.439, 10.347], [-2.062, -1.162, 10.52], [-5.942, -4.873, 10.951], [-3.903, -3.457, 11.228], [-4.989, -0.552, 11.559], [-6.043, -7.706, 12.01], [-7.338, -3.43, 12.496], [-3.026, -1.513, 13.018], [-4.094, -8.498, 13.426], [-5.018, -5.572, 13.338], [-3.179, -3.909, 14.115], [-5.176, -2.265, 14.355], [-7.317, -7.913, 14.291], [-3.203, -6.469, 15.067], [-7.262, -4.891, 15.34], [-2.076, -1.944, 15.455], [-6.214, -0.282, 15.867], [-5.215, -7.409, 16.379], [-4.233, -4.458, 16.415], [-6.268, -2.799, 16.962], [-4.242, -1.167, 17.287], [-8.311, -6.932, 17.464], [-6.212, -5.407, 17.77]]}}], "notes_on_the_results": {"notes": ["the search could add or remove atoms at the chemical potentials given, as if from a reservoir, and the interface energy includes what that gained; had the two crystals been their only source, with pure elements left over, the same cells would give 2.04 J/m², or less if those elements reacted in turn"]}, "run_times": ["structure search with the learned potential PET-MAD, 3 runs (72 to 140 atoms): 574 to 963 s each on 16 vCPUs (AMD EPYC).", "r²SCAN relaxation in our DFT code, 2 runs (72 to 140 atoms): 73 to 113 s each on 16 vCPUs (AMD EPYC).", "r²SCAN single point in our DFT code (72 atoms): 174 s on 16 vCPUs (AMD EPYC).", "r²SCAN single point in our DFT code (140 atoms): 206 s on 16 vCPUs (AMD EPYC)."]}